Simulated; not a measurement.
{"formula": "Ce2Ni2Zn", "space_group": "Immm", "property": "orbital make-up of the electronic states", "method": {"name": "r²SCAN, with Löwdin's projections of the states", "program": "our DFT code", "known_error": "In our tests on 61 crystals, our DFT code and VASP agreed within 0.05 eV on a centre and 1 point on a share nine times in ten, but another choice of orbitals often changes a share by 10 to 60% of itself, and typically moves a centre by 0.1 eV, or by 0.3 for an early metal's d and 0.7 for a metal's p."}, "notes": ["Our DFT code projects the states on free atoms' orbitals, made orthogonal by Löwdin's method, and our own script averages over energy, so counts and shares are approximate.", "A shell's centre is the mean energy of the middle 80% of its filled states, over all its element's atoms, and its marks are the means around their 10% and 90% points. Its count includes its share of the bonds, so a formally empty shell has one too.", "In our tests against measurement (in arXiv:1505.05245 and arXiv:2007.11150), r²SCAN put the d states of Zn and Cd 1.6 to 3.2 eV too high.", "Energies are from the Fermi level, and states are counted down to −12 eV, or −17 for Ce 5d and Zn 3d. A shell may have gaps between its marks, so its centre is a mean and needn't be a level. Weight in a distant band can pull a mark far out, and the centre too.", "Densities of states are of both spins, and are converged to about 5%, except beside narrow peaks and in dips. Those at the Fermi level are averaged over about 0.1 eV, so beside a steep edge they take in its tail.", "The rest of the states lies in shells that aren't named, such as most elements' outer s, or in no orbital, as between the atoms. Most metals' empty p shells aren't projected on, so their neighbours' counts and shares take in part of that weight.", "The d shell of Ce is wide enough to take in part of the neighbours' states, so its weight in the filled states and at the Fermi level can be too high.", "These states are calculated without spin–orbit coupling, which would split Ce 4f.", "The remaining notes are on the crystal's structure and ground state.", "r²SCAN leaves the 4f electron of trivalent Ce at the Fermi level, which can make an insulator a metal. A partly filled 4f shell has several states in r²SCAN, and a calculation can end in one that is up to 0.1 eV per atom above the lowest.", "r²SCAN can give a metal moments that are too large, or that the real one lacks, and can choose the wrong order."], "structure": {"cell": {"a": 4.4, "b": 5.407, "c": 7.844}, "sites": [["Ce", "4i", 0, 0, 0.2994], ["Ni", "4g", 0, 0.2586, 0], ["Zn", "2b", 0, 0.5, 0.5]], "relaxed_in": "r²SCAN", "starting_structure": "a calculated one from the Materials Project"}, "values": {"filled_shells": {"Ce 5d": {"electrons_per_atom": 2.8, "centre_eV": -2.16, "lower_mark_eV": -4.6, "upper_mark_eV": -0.3}, "Ce 4f": {"electrons_per_atom": 1.1, "centre_eV": -0.61, "lower_mark_eV": -2.3, "upper_mark_eV": -0.1}, "Ni 3d": {"electrons_per_atom": 8.8, "centre_eV": -2.13, "lower_mark_eV": -2.8, "upper_mark_eV": -1.3}, "Zn 3d": {"electrons_per_atom": 9.9, "centre_eV": -7.2, "lower_mark_eV": -7.3, "upper_mark_eV": -7.1}}, "states_at_the_fermi_level_per_eV_per_atom": 1.27, "mean_states_per_eV_per_atom_in_ranges_from_the_fermi_level": {"−1.5 to 0 eV": 0.94, "−0.3 to 0 eV": 1.45, "0 to 0.3 eV": 1.38, "0 to 1.5 eV": 3.56}, "shares_at_the_fermi_level_percent": {"Ce 4f": 61, "Ce 5d": 20, "Ni 3d": 11, "the rest": 8}, "states_at_the_fermi_level_per_eV_per_atom_of_its_element": {"Ce 5d": 0.63, "Ce 4f": 1.94, "Ni 3d": 0.34, "Zn 3d": 0.014}}, "ground_state": {"method": "r²SCAN", "program": "our DFT code", "energy_above_hull_meV_per_atom": 71, "magnetic_order": "antiferromagnetic"}, "notes_on_the_results": {"notes": ["Within 1.5 eV of the Fermi level the density of states, per eV and atom and averaged over about 0.1 eV, is highest (5.46) at +1.30 eV. It stays above half of that from +0.43 to +1.48 eV. Within 1.5 eV of the Fermi level it is lowest (0.61) at −1.20 eV."]}, "run_times": {"this_property": ["Our DFT code, r²SCAN single point with density of states (10 atoms, 245 k-points, 1,690-point k-mesh for the density of states, spin-polarised): 72 s on 16 vCPUs (AMD EPYC)."]}}